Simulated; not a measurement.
{"formula": "C21H21OP", "space_group": "R3", "property": "refractive index and optical absorption", "method": {"name": "r²SCAN+rVV10 by independent particles, moved to HSE06's gap, without excitons, local fields, phonons or spin–orbit coupling", "program": "dft", "known_error": "In our tests on three crystals of molecules or rare-gas atoms the refractive index was 6 to 9% too high, partly because their relaxed cells are denser than the measured ones."}, "notes": ["The onsets rest on HSE06's gap, which is too narrow in such crystals, and leave out excitons, which lower a real edge and so take back much of that error, or reverse it. In our two tests, that gap lay 0.3 and 0.4 eV above the measured edge of absorption.", "The remaining notes are on the crystal's structure and ground state.", "In a crystal of molecules, the gap in r²SCAN+rVV10 was typically 35 to 45% narrower than by G₀W₀ in our tests."], "structure": {"cell": {"a": 16.261, "c": 5.424}, "sites": [["C", "9b", 0.0026, 0.483, 0], ["C", "9b", 0.0123, 0.5585, 0.6112], ["C", "9b", 0.0628, 0.1897, 0.0822], ["C", "9b", 0.0695, 0.2404, 0.296], ["C", "9b", 0.0963, 0.8649, 0.9068], ["C", "9b", 0.11, 0.0187, 0.0402], ["C", "9b", 0.1516, 0.7807, 0.1589], ["H", "9b", 0.0134, 0.2095, 0.4324], ["H", "9b", 0.064, 0.8711, 0.7381], ["H", "9b", 0.0833, 0.7313, 0.8069], ["H", "9b", 0.104, 0.0293, 0.843], ["H", "9b", 0.1504, 0.3694, 0.4994], ["H", "9b", 0.1669, 0.0846, 0.1185], ["H", "9b", 0.1618, 0.7203, 0.1872], ["P", "3a", 0, 0, 0.1806], ["O", "3a", 0, 0, 0.4563]], "relaxed_in": "r²SCAN+rVV10", "starting_structure": "a measured one from the Crystallography Open Database"}, "values": {"refractive_index_at_long_wavelengths": 1.76, "electronic_permittivity": 3.1, "refractive_index_at_589_nm": 1.8, "refractive_index_at_589_nm_by_polarisation": {"across c": 1.8, "along c": 1.82}, "birefringence_at_long_wavelengths": 0.019, "birefringence_at_589_nm": 0.019, "abbe_number": 25, "onset_of_direct_absorption_at_1_per_μm_eV": 5.14, "onset_above_band_gap_eV": 0.12, "onset_of_direct_absorption_at_10_per_μm_eV": 5.21, "direct_absorption_at_589_nm_per_μm": 0, "efficiency_of_an_ideal_solar_cell_0.5_μm_thick_by_direct_absorption_percent": 0.0}, "ground_state": {"method": "r²SCAN+rVV10", "program": "dft", "energy_above_hull_meV_per_atom": 124, "magnetic_order": "none"}, "notes_on_the_results": {"notes": ["Every transition is moved up by 0.78 eV, which makes the least direct gap 5.04 eV, as in HSE06. That is also its band gap, to within 0.02 eV.", "The transition across r²SCAN+rVV10's least direct gap, at Γ, is weak: its Kane energy 2|p|²/m is 0.10 eV, as a mean over polarisations (0.16 across c and 0.00 along c). That is summed over the 2 transitions within about 0.03 eV of the lowest. The first transition at that point whose mean Kane energy is 1 eV or more lies 0.32 eV higher.", "The polarisations' onsets lie close together: their spread, from where one reaches 1 per μm to where all do, is 0.04 eV.", "Up to 12 eV, the mean ε₂, smoothed by 0.1 eV, has peaks of 7.5 at 5.9 eV and 0.99 at 8.5 eV.", "The remaining notes are on the crystal's structure and ground state.", "Its volume ends 6% smaller than in the measured structure from which it began. The calculation leaves out thermal and zero-point expansion."]}, "run_times": {"this_property": ["HSE06 single point with band energies (44 atoms, 16 k-points, bands at 2 k-points): 26 s on 16 vCPUs (AMD EPYC).", "r²SCAN+rVV10 single point with independent-particle optics (44 atoms, 54 k-points, 161 bands, k·p interpolation between the k-points): 18 s on 16 vCPUs (AMD EPYC).", "r²SCAN+rVV10 single point with independent-particle optics (44 atoms, 54 k-points, 1 k-point for the optics, 66 empty bands): 26 s on 16 vCPUs (AMD EPYC).", "Together these used 19 vCPU-minutes."]}}